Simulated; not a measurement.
{"formula": "Na2BaHgF8", "space_group": "P2/m", "property": "refractive index and optical absorption", "method": {"name": "r²SCAN by independent particles, moved to HSE06's gap, without excitons, local fields, phonons or spin–orbit coupling", "program": "dft", "known_error": "We have no test on magnets, and in our tests on 54 other crystals with direct gaps over 1.2 eV, it missed the refractive index measured below the gap by 3% on average."}, "notes": ["The onsets share the error of HSE06's gap. We have no test on such magnets, and in our tests on 44 magnetic insulators of 3d metals HSE06 missed the measured gap by 0.7 eV on average.", "The remaining notes are on the crystal's structure and ground state.", "r²SCAN can choose the wrong magnetic order, or give one to a crystal that really has none."], "caution": "Some of these results are doubtful; see the notes after them.", "structure": {"cell": {"a": 4.291, "b": 7.793, "c": 5.541, "beta": 94.64}, "sites": [["Na", "2i", 0, 0.2522, 0], ["Ba", "1g", 0.5, 0, 0.5], ["Hg", "1h", 0.5, 0.5, 0.5], ["F", "2m", 0.0186, 0, 0.7639], ["F", "2n", 0.089, 0.5, 0.2701], ["F", "4o", 0.4229, 0.2956, 0.7388]], "relaxed_in": "r²SCAN", "starting_structure": "a calculated one from the Alexandria database"}, "values": {"refractive_index_at_long_wavelengths": 1.95, "electronic_permittivity": 3.82, "refractive_index_at_589_nm": 2.0, "refractive_index_at_589_nm_by_polarisation": {"at 23° from a": 1.68, "along b": 2.25, "at 28° from c": 2.21}, "birefringence_at_long_wavelengths": 0.271, "birefringence_at_589_nm": 0.576, "abbe_number": null, "onset_of_direct_absorption_at_1_per_μm_eV": 1.2, "onset_above_band_gap_eV": 0.05, "onset_of_direct_absorption_at_10_per_μm_eV": 1.94, "direct_absorption_at_589_nm_per_μm": 18, "efficiency_of_an_ideal_solar_cell_0.5_μm_thick_by_direct_absorption_percent": 31.1}, "ground_state": {"method": "r²SCAN", "program": "dft", "energy_above_hull_meV_per_atom": 60, "magnetic_order": "antiferromagnetic"}, "notes_on_the_results": {"notes": ["Every transition is moved up by 1.01 eV, which makes the least direct gap 1.20 eV, as in HSE06. The band gap in HSE06 is 1.15 eV, and without phonons nothing is absorbed between the two.", "The transition across r²SCAN's least direct gap is forbidden or nearly so: its Kane energy 2|p|²/m is under 0.01 eV. No transition at that point up to 3.0 eV higher has a mean Kane energy of 1 eV.", "The polarisations' onsets lie close together: their spread, from where one reaches 1 per μm to where all do, is 0.01 eV.", "Up to 8 eV, the mean ε₂, smoothed by 0.1 eV, has peaks of 3.2 at 2.1 eV, 4.1 at 3.1 eV and 4.2 at 4.6 eV.", "Light of 589 nm lies above the direct gap, so the index there is the real part of a complex one, which we haven't tested and which can change fast with the wavelength. The mean index doesn't rise from 656 nm to 486, where it is 2.43 and 1.66, so it has no Abbe number.", "Sunlight (AM1.5G) offers 42.4 mA/cm² above the band gap of 1.15 eV, of which a film 500 nm thick on a mirror, with no reflection at its front, absorbs 39.5. With only the radiative loss of a perfect absorber with that gap, a film's efficiency would be 31.1%. That is as uncertain as the absorption near the edge.", "The shift exceeds the gap that it corrects, so the strength of the absorption near the edge is uncertain. Where that absorption is strong, the index is uncertain too, even at long wavelengths. In a magnet one shift for all transitions is crude, and those within an ion's own shell, which colour many such crystals, are missing. If p, d or f levels of Hg form a band edge, spin–orbit coupling mixes them, which can brighten a weak or forbidden transition, though not one that parity forbids.", "The remaining notes are on the crystal's structure and ground state.", "In r²SCAN, a gap as narrow as this crystal's is often half the real one, or less."]}, "run_times": {"this_property": ["HSE06 single point with band energies (24 atoms, 24 k-points, bands at 6 k-points, spin-polarised): 63 s on 16 vCPUs (Intel Xeon).", "r²SCAN single point with independent-particle optics (24 atoms, 270 k-points, 135-point k-mesh for the optics, 191 bands, k·p interpolation between the k-points, spin-polarised): 3.1 min on 16 vCPUs (Intel Xeon).", "r²SCAN single point with independent-particle optics (24 atoms, 270 k-points, 1 k-point for the optics, 39 empty bands, spin-polarised): 2.8 min on 16 vCPUs (Intel Xeon).", "Together these used 1.9 vCPU-hours."]}}